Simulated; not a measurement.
{"formula": "Na2PbMgF6", "space_group": "R3", "property": "relaxed structure and formation energy", "method": {"name": "r²SCAN", "program": "dft", "known_error": "On oxides and halides in our tests, it missed measured formation enthalpies by 0.07 eV per atom and volumes by 1% on average. Its competing phases and elements may have used any of our builds. Put on one zero, their energies agreed within 0.13 meV per atom in nine of ten, but about one magnetic run in fifty ended in another state."}, "notes": ["A learned potential took the relaxation's first steps, and DFT finished it. No distortion of lower symmetry was looked for, except any that an order of spins or orbitals brings, so the crystal may be unstable against one.", "The values with spin–orbit coupling rest on a further run, with no atom moved. All the others leave it out. In our tests on four compounds of Pb, formation energies lay 0.12 eV per atom below measured enthalpies on average without the coupling, and 0.03 below with it.", "The hull is built from a list of measured and predicted phases of these elements, in the same method. Most of those were relaxed by a learned potential and then loosely by DFT, which in a few left the potential's cell as it was.", "Without spin–orbit coupling, which lowers free atoms of Tl, Pb, Bi and Po, the cohesive energy is too high.", "A label such as Na1 counts that element's sites, in the structure's order.", "The formation energy is relative to bcc Na, fcc Pb, hcp Mg and F₂ molecules.", "Our list of phases has no other structure of this formula, so none was compared.", "Without spin–orbit coupling, the gap in r²SCAN of a halide of Tl or Pb is typically about 10% too narrow.", "With spin–orbit coupling a gap in r²SCAN is usually too narrow, so it needn't be nearer the real one than the gap without."], "structure": {"cell": {"a": 5.696, "c": 15.016}, "sites": [["Na", "3a", 0, 0, 0], ["Na", "3a", 0, 0, 0.4893], ["Pb", "3a", 0, 0, 0.2119], ["Mg", "3a", 0, 0, 0.6984], ["F", "9b", 0.0166, 0.2783, 0.6106], ["F", "9b", 0.0145, 0.6377, 0.4309]], "relaxed_in": "r²SCAN", "before_relaxation": {"source": "a calculated one from the Alexandria database", "space_group": "R3", "cell": {"a": 5.792, "c": 15.309}, "sites": [["Na", "3a", 0, 0, 0], ["Na", "3a", 0, 0, 0.4907], ["Pb", "3a", 0, 0, 0.2119], ["Mg", "3a", 0, 0, 0.7012], ["F", "9b", 0.0066, 0.2749, 0.6145], ["F", "9b", 0.0159, 0.636, 0.4341]]}}, "values": {"formation_energy_eV_per_atom": -3.056, "energy_above_hull_meV_per_atom": 58, "cohesive_energy_eV_per_atom": 4.25, "band_gap_eV": 5.23, "gap_is_direct": false, "least_direct_gap_eV": 5.24, "density_g_per_cm3": 4.62, "volume_Å3_per_atom": 14.06, "magnetic_order": "none", "formation_energy_with_spin_orbit_eV_per_atom": -3.019, "band_gap_with_spin_orbit_eV": 4.82, "least_direct_gap_with_spin_orbit_eV": 4.84, "dimensions_of_bonding": 3, "is_polar": true, "nearest_neighbours_Å": {"Mg–F": 2.0, "Na–F": 2.21, "Pb–F": 2.38}, "neighbours": {"Na1": "6 F (3 at 2.21 and 3 at 2.38 Å) [NaF₆ octahedron, angles 73 to 106°]", "Na2": "6 F (3 at 2.28 and 3 at 2.39 Å) [NaF₆ octahedron, angles 68 to 106°]", "Pb": "6 F (3 at 2.38 and 3 at 2.54 Å) [PbF₆ octahedron, angles 79 to 104°]", "Mg": "6 F (3 at 2.00 and 3 at 2.03 Å) [MgF₆ octahedron, angles 82 to 98°]", "F1": "1 Mg at 2.03 Å, 2 Na at 2.21 and 2.39 Å and 1 Pb at 2.38 Å", "F2": "1 Mg at 2.00 Å, 2 Na at 2.28 and 2.38 Å and 1 Pb at 2.54 Å"}, "shortest_distances_of_other_pairs_Å": {"Na–Mg": 3.14, "Na–Pb": 3.18}, "lowest_mixture_of_other_formulas": [{"formula": "NaMgF3", "space_group": "Pnma", "share_of_atoms": 0.5, "formation_energy_eV_per_atom": -3.513, "structure_is_from": "the Materials Project"}, {"formula": "PbF2", "space_group": "Fm-3m", "share_of_atoms": 0.3, "formation_energy_eV_per_atom": -2.557, "structure_is_from": "the Materials Project"}, {"formula": "NaF", "space_group": "Fm-3m", "share_of_atoms": 0.2, "formation_energy_eV_per_atom": -2.951, "structure_is_from": "the Materials Project"}], "energy_above_that_mixture_meV_per_atom": 58}, "notes_on_the_results": {"notes": ["Through its 6 F, Na1 shares a face with 1 Pb, edges with 3 Mg, and corners with 6 Na (Na–F–Na 120 to 134°) and 3 Pb. Through its 6 F, Na2 shares a face with 1 Mg, edges with 3 Pb, and corners with 6 Na (Na–F–Na 120 to 134°) and 3 Mg. Through its 6 F, Pb shares a face with 1 Na, edges with 3 Na, and corners with 3 Na and 6 Mg. Through its 6 F, Mg shares a face with 1 Na, edges with 3 Na, and corners with 3 Na and 6 Pb.", "No moments survive from a start with parallel spins.", "The band gap is indirect, from a point near k = (0.29, −0.11, 1.46) to the zone-boundary point k = (0, 0, 1.5). The least direct gap lies at the zone-boundary point k = (0, 0, 1.5). Here k is in the reciprocal axes of the conventional cell."]}, "run_times": {"relaxation_and_ground_state": ["The learned potential PET-MAD, first guess at the structure, which DFT may not use (10 atoms): 10 s on 4 vCPUs (Intel Xeon).", "r²SCAN single point, 3 runs (10 atoms): from 8 s (50 k-points) to 19 s (320 k-points) on 4 vCPUs (Intel Xeon), summing to 39 s.", "r²SCAN relaxation (10 atoms, 4×4×4 k-mesh, 4 steps): 13 s on 4 vCPUs (Intel Xeon).", "r²SCAN single point with band energies, 3 runs (10 atoms, 4×4×4 k-mesh): from 12 s (bands at 19 k-points) to 21 s (bands at 90 k-points) on 4 vCPUs (Intel Xeon), summing to 49 s.", "r²SCAN+SOC single point with band energies (10 atoms, 50 k-points, bands at 11 k-points): 23 s on 4 vCPUs (Intel Xeon).", "r²SCAN+SOC single point with band energies (10 atoms, 50 k-points, with a search for the band edges over many further k-points): 14 s on 16 vCPUs (Intel Xeon).", "Together these used 13 vCPU-minutes."]}}